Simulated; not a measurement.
{"material": "amorphous SiO₂/largely crystalline HfO₂ with an oxide layer of 50% Ge and 50% In", "family": "dipole layers between amorphous silica and largely crystalline hafnia", "design": {"dopant": "In", "codopant": "Ge", "share": 50}, "added_cations_1e14_per_cm2": {"Ge": 3.63, "In": 3.63}, "method": "Learned potentials made this structure. NEP89 quenched the two films, and PET-MAD relaxed them, and then, with every mass set to 25 u, melted the middle of the stack at 5000 K, held it at 3200 K for 4.5 ps, cooled it to 1400 K in 9 ps and then to 100 K, and relaxed it. r²SCAN at 500 eV (PAW, Γ point, dipole correction) then relaxed it for up to 12 steps, towards 0.12 eV/Å. Atoms tagged 0 stayed where the potentials put them, and those tagged 2 moved as one body. The undoped stacks' and crystalline oxides' values were calculated beforehand in the DFT code, with the same PAW files. A threshold shift is the vacuum step of a blank, which is the same stack with a layer of HfO₂, less this stack's.", "check_against_measurements": "This method missed its check: for six elements, differences between mean shifts were 0.32 V off, where 0.25 was allowed and predicting no change gives 0.44. That supports a large change's direction, and not its size. The other quantities are unchecked. No measured shift was compared for Ge. No measured shift was compared for In.", "limits": "There is no silicon channel, gate metal or fixed charge, and the layer was put at the interface by hand. The potentials have no explicit long-range electrostatics. PET-MAD's energies favour large dipoles more than r²SCAN's do, so it probably exaggerates differences between layers. The slab's free faces can set its gap. The melt's height is fixed by an assumed volume for each oxide, which the added thickness mostly repeats.", "note": "This is one small glass. Its step scatters from glass to glass by 0.6 to 1.2 V, depending on the layer, so only the mean of many is a prediction. A state's shares are as the DFT code divides it among the atoms, and another division would give other shares.", "zero_of_the_shifts": "The blank only adds HfO₂ to HfO₂, which should shift nothing, yet its vacuum step lies 0.26 ± 0.05 V from that of the stack with no layer, for an unknown cause. So the zero of these shifts is unsure by about that much, and those from the blank were mostly more negative than the measured ones. This layer's mean shift is negative from the blank and positive from the stack with no layer, so the calculation doesn't show which way it moves a threshold.", "threshold_shift_of_all_cells_V": {"mean": -0.031, "standard_error": 0.067, "cells": 126, "mean_from_the_stack_with_no_layer": 0.234}, "r2SCAN": {"vacuum_step_hafnia_less_silica_eV": -1.528, "slab_gap_eV": 3.647, "highest_filled_state_shares": {"O": 0.95, "Si": 0.0, "Hf": 0.05, "In": 0.0, "Ge": 0.0}, "lowest_empty_state_shares": {"O": 0.57, "Si": 0.03, "Hf": 0.11, "In": 0.22, "Ge": 0.08}, "threshold_shift_V": -0.021, "largest_force_left_eV_per_angstrom": 0.113, "dopants": {"Ge": {"effective_coordination_number": 4.09, "oxygen_bond_angstrom": 1.777, "share_of_its_oxygens_on_Si": 0.07, "share_of_its_oxygens_on_Hf": 0.87}, "In": {"effective_coordination_number": 3.95, "oxygen_bond_angstrom": 2.069, "share_of_its_oxygens_on_Si": 0.56, "share_of_its_oxygens_on_Hf": 0.67}}, "Si_O_Si_bridges": 42, "oxygens_on_one_Si": 12, "O_O_bonds": 0}, "structure_from_the_learned_potentials": {"cell_angstrom": [10.5, 10.5, 29.0], "elements": "O O Si O O O O O O O Si O O O Si Si O O Si Si O O Si Si O O Si O Si Si O Si Si Si Si Si O Si Si O Si O Si O O O O O Si O O O O O O Si O O O O O O O Si O O Si O O O O O Hf O O Hf O O O O O Hf Hf Hf O Hf O O O O Hf O O O Hf O O Hf Hf O O O O O O O Hf O O O Hf Hf Hf O O O O O O O O Hf O O O Hf Hf Hf O Hf O Hf O O Hf O O O O Hf Hf Hf O O In Ge O O O O O In In O Ge O O O O O O In O Ge Ge O", "tags": "0101110100101101000010010111110001110000000001010000111101111101111110002112122122111122222122111122112112122111211221212211211212222112112212211111111111111111111111", "positions_angstrom": [[8.918, 8.432, 8.369], [2.562, 0.332, 12.011], [9.775, 1.052, 7.135], [7.37, 10.435, 10.646], [0.538, 7.226, 10.073], [5.076, 0.982, 11.123], [4.837, 8.443, 7.967], [2.508, 6.022, 11.621], [6.283, 1.078, 8.583], [0.777, 1.049, 6.548], [7.827, 9.062, 11.324], [5.702, 6.305, 5.539], [0.815, 9.718, 9.589], [4.969, 6.566, 9.988], [7.134, 6.383, 6.411], [1.147, 0.911, 12.629], [3.78, 4.45, 5.284], [2.109, 9.531, 5.423], [1.842, 8.138, 6.264], [5.511, 2.351, 7.937], [7.006, 7.821, 10.769], [2.535, 3.349, 7.237], [4.111, 5.93, 5.934], [8.03, 3.93, 10.441], [6.579, 3.515, 7.714], [10.48, 0.126, 13.348], [0.701, 0.852, 9.74], [3.966, 3.758, 12.1], [1.127, 6.919, 11.598], [10.163, 8.539, 9.626], [4.159, 5.885, 7.558], [8.142, 3.76, 7.436], [2.794, 3.078, 8.806], [7.503, 1.659, 15.37], [2.638, 4.399, 11.487], [10.316, 4.448, 12.558], [8.94, 2.442, 6.836], [2.239, 0.499, 6.121], [9.228, 8.556, 6.778], [8.087, 7.658, 6.009], [5.133, 6.892, 8.402], [8.111, 5.044, 6.411], [3.501, 2.99, 5.973], [4.367, 2.756, 9.006], [4.866, 2.257, 6.463], [0.415, 1.382, 11.236], [2.849, 6.98, 5.616], [7.046, 5.156, 10.781], [3.508, 9.333, 8.296], [3.264, 0.193, 7.402], [6.653, 6.576, 7.953], [2.259, 8.384, 7.833], [9.365, 8.862, 10.999], [1.281, 3.824, 12.196], [2.339, 9.696, 17.871], [3.905, 10.328, 11.307], [0.204, 7.961, 6.321], [2.44, 4.209, 9.868], [7.117, 2.578, 10.591], [5.825, 6.494, 12.668], [4.574, 9.286, 12.382], [2.282, 4.022, 15.88], [8.663, 4.085, 8.947], [6.451, 1.16, 10.221], [3.614, 9.687, 9.862], [9.204, 3.883, 11.525], [6.176, 6.473, 11.095], [1.95, 1.724, 9.2], [9.905, 4.053, 14.065], [9.102, 10.183, 6.526], [2.8, 1.732, 5.19], [9.939, 0.973, 8.755], [10.133, 8.109, 23.383], [3.891, 1.172, 17.222], [0.072, 2.313, 18.76], [6.633, 2.861, 23.385], [1.046, 8.081, 19.487], [1.386, 4.154, 23.757], [3.133, 1.386, 21.996], [3.629, 7.202, 19.381], [10.131, 9.36, 21.799], [3.133, 2.86, 23.383], [3.131, 4.56, 19.585], [9.683, 8.825, 19.777], [4.044, 5.354, 17.678], [6.803, 4.159, 19.711], [8.383, 1.715, 23.81], [3.133, 6.637, 21.998], [6.634, 6.636, 21.997], [8.382, 9.404, 23.757], [8.383, 5.524, 22.285], [5.812, 8.167, 18.251], [10.134, 6.638, 21.994], [1.382, 1.713, 23.808], [2.913, 0.802, 15.378], [7.468, 10.481, 15.262], [4.738, 10.169, 20.114], [9.994, 4.169, 19.495], [3.133, 8.11, 23.384], [4.883, 1.714, 23.809], [1.588, 0.191, 20.188], [7.938, 8.036, 19.999], [10.132, 1.387, 21.997], [10.122, 10.122, 18.158], [6.787, 0.51, 18.203], [4.884, 6.964, 23.809], [5.921, 10.034, 13.86], [6.632, 9.359, 21.801], [10.132, 4.111, 21.803], [2.617, 9.474, 15.1], [6.573, 9.455, 19.618], [5.933, 6.374, 14.652], [6.634, 8.109, 23.384], [6.758, 5.69, 18.252], [1.776, 1.798, 13.895], [4.879, 4.154, 23.758], [8.38, 4.156, 23.759], [5.669, 4.502, 14.747], [6.633, 1.387, 21.998], [1.749, 6.698, 16.85], [8.385, 6.963, 23.81], [4.883, 0.273, 22.284], [5.042, 5.325, 20.12], [8.247, 2.832, 19.372], [3.133, 4.11, 21.799], [1.793, 1.194, 18.43], [8.88, 1.218, 18.286], [1.382, 0.274, 22.282], [1.29, 5.117, 20.032], [4.883, 5.524, 22.285], [4.882, 9.404, 23.758], [8.382, 0.275, 22.284], [6.633, 4.109, 21.801], [5.449, 2.899, 18.937], [2.87, 9.019, 19.714], [1.381, 9.404, 23.755], [6.294, 2.253, 16.285], [2.714, 2.808, 19.085], [3.133, 9.358, 21.8], [10.133, 2.86, 23.385], [0.796, 8.363, 17.223], [1.382, 5.524, 22.285], [1.382, 6.964, 23.81], [9.434, 7.558, 17.955], [3.188, 8.096, 13.72], [5.121, 6.61, 18.611], [8.466, 5.261, 20.234], [7.129, 2.014, 13.825], [10.448, 6.062, 12.352], [9.404, 4.895, 17.714], [5.373, 8.461, 14.748], [0.519, 2.977, 15.313], [5.253, 2.997, 13.492], [1.28, 1.437, 16.466], [8.341, 6.278, 17.387], [3.797, 6.441, 14.964], [10.358, 8.532, 15.571], [7.591, 6.585, 15.837], [1.58, 8.188, 12.473], [7.641, 9.213, 12.945], [8.445, 0.082, 20.088], [9.203, 9.539, 14.381], [4.604, 1.068, 14.238], [5.486, 1.664, 17.72], [2.903, 5.576, 16.236], [8.892, 1.916, 16.229]]}, "structure_after_r2SCAN": {"cell_angstrom": [10.5, 10.5, 29.0], "elements": "O O Si O O O O O O O Si O O O Si Si O O Si Si O O Si Si O O Si O Si Si O Si Si Si Si Si O Si Si O Si O Si O O O O O Si O O O O O O Si O O O O O O O Si O O Si O O O O O Hf O O Hf O O O O O Hf Hf Hf O Hf O O O O Hf O O O Hf O O Hf Hf O O O O O O O Hf O O O Hf Hf Hf O O O O O O O O Hf O O O Hf Hf Hf O Hf O Hf O O Hf O O O O Hf Hf Hf O O In Ge O O O O O In In O Ge O O O O O O In O Ge Ge O", "tags": "0101110100101101000010010111110001110000000001010000111101111101111110002112122122111122222122111122112112122111211221212211211212222112112212211111111111111111111111", "positions_angstrom": [[8.918, 8.432, 8.369], [2.472, 0.37, 11.964], [9.775, 1.052, 7.135], [7.312, 10.42, 10.601], [0.453, 7.21, 10.014], [5.026, 0.983, 11.134], [4.837, 8.443, 7.967], [2.408, 6.053, 11.592], [6.283, 1.078, 8.583], [0.777, 1.049, 6.548], [7.742, 9.047, 11.28], [5.702, 6.305, 5.539], [0.786, 9.712, 9.612], [4.904, 6.556, 9.968], [7.134, 6.383, 6.411], [1.043, 0.944, 12.58], [3.78, 4.45, 5.284], [2.109, 9.531, 5.423], [1.842, 8.138, 6.264], [5.511, 2.351, 7.937], [6.949, 7.794, 10.725], [2.535, 3.349, 7.237], [4.111, 5.93, 5.934], [7.972, 3.926, 10.413], [6.579, 3.515, 7.714], [10.371, 0.188, 13.338], [0.697, 0.851, 9.73], [3.848, 3.748, 12.01], [1.017, 6.935, 11.545], [10.114, 8.553, 9.626], [4.159, 5.885, 7.558], [8.142, 3.76, 7.436], [2.794, 3.078, 8.806], [7.266, 1.66, 15.265], [2.529, 4.429, 11.435], [10.212, 4.487, 12.518], [8.94, 2.442, 6.836], [2.239, 0.499, 6.121], [9.228, 8.556, 6.778], [8.087, 7.658, 6.009], [5.133, 6.892, 8.402], [8.111, 5.044, 6.411], [3.501, 2.99, 5.973], [4.367, 2.756, 9.006], [4.866, 2.257, 6.463], [0.325, 1.407, 11.194], [2.849, 6.98, 5.616], [6.983, 5.148, 10.731], [3.508, 9.333, 8.296], [3.264, 0.193, 7.402], [6.653, 6.576, 7.953], [2.259, 8.384, 7.833], [9.295, 8.865, 10.995], [1.175, 3.875, 12.15], [1.965, 9.701, 17.752], [3.824, 10.348, 11.287], [0.204, 7.961, 6.321], [2.373, 4.234, 9.816], [7.062, 2.579, 10.582], [5.707, 6.458, 12.611], [4.443, 9.252, 12.32], [1.969, 3.979, 15.819], [8.663, 4.085, 8.947], [6.404, 1.162, 10.221], [3.572, 9.706, 9.846], [9.136, 3.878, 11.49], [6.112, 6.452, 11.058], [1.965, 1.715, 9.22], [9.746, 4.104, 14.004], [9.102, 10.183, 6.526], [2.8, 1.732, 5.19], [9.939, 0.973, 8.755], [9.68, 8.125, 23.231], [3.582, 1.159, 17.114], [-0.3, 2.3, 18.63], [6.18, 2.877, 23.233], [0.646, 8.098, 19.378], [0.933, 4.17, 23.605], [2.68, 1.402, 21.844], [3.168, 7.148, 19.23], [9.678, 9.377, 21.647], [2.68, 2.876, 23.231], [2.684, 4.653, 19.438], [9.268, 8.826, 19.628], [3.705, 5.346, 17.52], [6.394, 4.172, 19.566], [7.93, 1.732, 23.657], [2.68, 6.653, 21.845], [6.181, 6.652, 21.845], [7.928, 9.42, 23.605], [7.93, 5.54, 22.132], [5.317, 8.196, 18.131], [9.681, 6.654, 21.841], [0.929, 1.73, 23.655], [2.664, 0.786, 15.287], [7.268, 10.481, 15.199], [4.305, 10.188, 19.971], [9.577, 4.146, 19.38], [2.68, 8.126, 23.232], [4.43, 1.73, 23.657], [1.174, 0.211, 20.039], [7.502, 8.052, 19.813], [9.679, 1.403, 21.845], [9.696, 10.091, 18.012], [6.419, 0.487, 18.042], [4.43, 6.98, 23.657], [5.726, 9.95, 13.839], [6.179, 9.376, 21.649], [9.679, 4.127, 21.651], [2.399, 9.466, 14.991], [6.142, 9.472, 19.466], [5.662, 6.288, 14.577], [6.181, 8.125, 23.232], [6.37, 5.721, 18.114], [1.644, 1.866, 13.814], [4.426, 4.171, 23.606], [7.926, 4.172, 23.607], [5.369, 4.427, 14.678], [6.18, 1.403, 21.845], [1.431, 6.682, 16.717], [7.932, 6.98, 23.657], [4.43, 0.29, 22.132], [4.628, 5.335, 19.975], [7.856, 2.83, 19.271], [2.68, 4.126, 21.647], [1.444, 1.23, 18.313], [8.517, 1.212, 18.181], [0.929, 0.29, 22.13], [0.836, 5.148, 19.906], [4.43, 5.54, 22.133], [4.429, 9.42, 23.605], [7.928, 0.291, 22.132], [6.18, 4.125, 21.649], [5.102, 2.896, 18.769], [2.473, 9.006, 19.573], [0.928, 9.421, 23.603], [6.033, 2.253, 16.153], [2.331, 2.895, 18.905], [2.68, 9.375, 21.648], [9.68, 2.876, 23.233], [0.45, 8.322, 17.118], [0.929, 5.54, 22.133], [0.929, 6.98, 23.657], [9.091, 7.518, 17.842], [3.01, 8.086, 13.644], [4.703, 6.606, 18.464], [8.046, 5.273, 20.086], [6.943, 2.007, 13.718], [10.335, 6.097, 12.306], [9.014, 4.854, 17.597], [5.139, 8.38, 14.699], [0.235, 2.939, 15.248], [5.049, 2.91, 13.41], [0.965, 1.364, 16.343], [7.986, 6.255, 17.285], [3.506, 6.377, 14.83], [10.088, 8.463, 15.432], [7.313, 6.55, 15.713], [1.434, 8.238, 12.377], [7.475, 9.205, 12.888], [8.026, 0.088, 19.952], [9.03, 9.592, 14.273], [4.419, 0.98, 14.19], [5.172, 1.677, 17.559], [2.571, 5.551, 16.089], [8.631, 1.951, 16.133]]}, "run_times": ["melt and quench of 2 cells with the learned potential PET-MAD, 64 runs (166 atoms): 2,093 to 8,731 s each on 4 vCPUs (AMD EPYC, Intel Xeon).", "r²SCAN relaxation, 128 runs (166 atoms): 123 to 1,197 s each on 16 vCPUs (AMD EPYC, Intel Xeon).", "HSE06 single point, 4 runs (166 atoms): 577 to 977 s each on 16 vCPUs (AMD EPYC, Intel Xeon)."]}